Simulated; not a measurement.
{"formula": "Y6SnSb2", "space_group": "P-62m", "property": "relaxed structure and formation energy", "method": {"name": "r²SCAN+rVV10", "program": "our DFT code", "known_error": "On compounds with a large volume per atom in our tests, it missed measured formation enthalpies by 0.06 eV per atom and volumes by 1.7% on average. Its competing phases and elements may have used any of our builds. Put on one zero, their energies agreed within 0.13 meV per atom in nine of ten, but about one magnetic run in fifty ended in another state."}, "notes": ["A learned potential took the relaxation's first steps, and DFT finished it. No distortion of lower symmetry was looked for, except any that an order of spins or orbitals brings, so the crystal may be unstable against one.", "The values with spin–orbit coupling rest on a further run, with no atom moved and the spins started along c. All the others leave it out.", "The hull is built from a list of measured and predicted phases of these elements, in the same method. Most of those were relaxed by a learned potential and then loosely by DFT, which in a few left the potential's cell as it was.", "In our tests the cohesive energies of 22 transition metals missed by 0.4 eV per atom on average, and a compound carries its elements' errors in proportion.", "The states at the Fermi level are averaged over about 0.1 eV.", "A label such as Y1 counts that element's sites, in the structure's order.", "The formation energy is relative to hcp Y (ferromagnetic in r²SCAN+rVV10, unlike the real metal; the moments lower that metal by about 40 meV per Y atom), grey Sn and rhombohedral Sb.", "Our list of phases has no other structure of this formula, so none was compared.", "r²SCAN+rVV10 can give a metal moments that are too large, or that the real one lacks, and can choose the wrong order."], "caution": "Some of these results are doubtful; see the notes after them.", "structure": {"cell": {"a": 8.236, "c": 4.36}, "sites": [["Y", "3f", 0.4065, 0, 0], ["Y", "3g", 0.7439, 0, 0.5], ["Sn", "1a", 0, 0, 0], ["Sb", "2d", "1/3", "2/3", 0.5]], "relaxed_in": "r²SCAN+rVV10", "before_relaxation": {"source": "a calculated one from the Alexandria database", "space_group": "P-62m", "cell": {"a": 8.305, "c": 4.343}, "sites": [["Y", "3f", 0.4047, 0, 0], ["Y", "3g", 0.7414, 0, 0.5], ["Sn", "1a", 0, 0, 0], ["Sb", "2d", "1/3", "2/3", 0.5]]}}, "values": {"formation_energy_eV_per_atom": -0.895, "energy_above_hull_meV_per_atom": 33, "cohesive_energy_eV_per_atom": 4.8, "band_gap_eV": 0.0, "states_at_fermi_level_per_eV_per_atom": 0.7, "unenhanced_sommerfeld_coefficient_mJ_per_K2_per_mol_of_atoms": 1.65, "density_g_per_cm3": 5.81, "volume_Å3_per_atom": 28.46, "magnetic_order": "ferromagnetic", "kind_of_order_is_decided_in_this_method": false, "net_moment_μB_per_formula_unit": 4.31, "formation_energy_with_spin_orbit_eV_per_atom": -0.896, "band_gap_with_spin_orbit_eV": 0.0, "states_at_fermi_level_with_spin_orbit_per_eV_per_atom": 0.67, "dimensions_of_bonding": 3, "is_polar": false, "nearest_neighbours_Å": {"Y–Sn": 3.03, "Y–Sb": 3.11}, "neighbours": {"Y1": "4 Sb at 3.32 Å, 1 Sn at 3.35 Å and 6 Y (2 at 3.53 and 4 at 3.65 Å)", "Y2": "2 Sn at 3.03 Å, 2 Sb at 3.11 Å and 8 Y (2 at 3.53 and 6 at 3.65 Å)", "Sn": "9 Y (6 at 3.03 and 3 at 3.35 Å) [tricapped trigonal prism]", "Sb": "9 Y (3 at 3.11 and 6 at 3.32 Å)"}, "lowest_mixture_of_other_formulas": [{"formula": "Y10Sn3Sb3", "space_group": "P-62m", "share_of_atoms": 0.593, "formation_energy_eV_per_atom": -1.008, "structure_is_from": "Alexandria"}, {"formula": "Y5Sb3", "space_group": "P6_3/mcm", "share_of_atoms": 0.296, "formation_energy_eV_per_atom": -1.117, "structure_is_from": "the Materials Project"}, {"formula": "Y", "share_of_atoms": 0.111}], "energy_above_that_mixture_meV_per_atom": 33}, "repeats": [{"of": "relaxation and ground state", "report": ["VASP relaxed Y₆SnSb₂ again in r²SCAN+rVV10, from our DFT code's structure but with its own starting spins, with VASP's own PAW files and energies of the elements. Our DFT code's values are in brackets.", "It has space group P-62m, with a = 8.242 Å (8.236 Å), c = 4.360 Å (4.360 Å), and no atom shifted by more than 0.004 Å within the cell.", "Formation energy: −0.891 eV per atom (−0.895).", "Volume: 28.50 Å³ per atom (28.46).", "Gap: 0.00 eV (0.00).", "Net moment: 4.02 μB per formula unit (4.31).", "Largest site moment: 0.32 μB (0.37).", "Magnetism: undecided, since the lowest states are too close to rank with confidence. One has opposed spins and no net moment, and the results here are for another, which is ferromagnetic, with a net moment of 4.02 μB per formula unit (μ₀M = 0.183 T). The moments within atomic spheres, whose radii are about 0.4 of each atom's shortest bond and so grow with it, are Y1 0.32, Y2 0.28, Sn −0.06 μB.", "No state is clearly lower than this one, of those found from 13 collinear starts. On the structure relaxed from parallel spins, rougher runs with fewer k-points give the states these energies in meV per Y, by the share of pairs that are opposed: parallel, 0; 2/3 of Y1–Y2 at 3.54 Å, 2/3 of Y1–Y1 at 4.33 Å and none of Y2–Y2 at 4.36 Å, +1.6; all of Y1–Y2 at 3.54 Å, 2/3 of Y1–Y1 at 4.33 Å and none of Y2–Y2 at 4.36 Å (0.2 μB on only 2/3 of the Y), +8.2. With each relaxed and with the full k-points, the best other state lies 0.2 meV per Y lower. That is within these runs' error, and here parallel spins are shown. The list leaves out further states, from +16.8 up."], "run_times": {"this_calculation": ["The learned potential PET-OMat, finite-difference Hessian to precondition DFT's relaxation, 3 runs: from 8 s (9 atoms) to 10 s (18 atoms) on 4 vCPUs (AMD EPYC), summing to 27 s."]}}], "notes_on_the_results": {"notes": ["The magnetic order is undecided, since the lowest states are too close to rank with confidence.", "In its magnetic order, a distortion strains the crystal by up to 0.3% and shifts atoms by up to 0.03 Å, which is averaged out in the structure that is given."]}, "run_times": {"relaxation_and_ground_state": ["The learned potential PET-MAD, first guess at the structure, which DFT may not use (9 atoms): 12 s on 4 vCPUs (AMD EPYC).", "Our DFT code, r²SCAN+rVV10 single point, 5 runs (9 atoms): from 9 s (200 k-points, light settings) to 46 s (200 k-points, spin-polarised, light settings) on 4 vCPUs, summing to 2.1 min.", "Our DFT code, r²SCAN+rVV10 single point, 13 runs (spin-polarised): from 10 s (9 atoms, 200 k-points, light settings) to 46 s (18 atoms, 216 k-points) on 16 vCPUs, summing to 4.3 min.", "Our DFT code, r²SCAN+rVV10 relaxation, 4 runs (spin-polarised): from 14 s (9 atoms, 225 k-points, 5 steps) to 2.1 min (9 atoms, 225 k-points, 7 steps) on 16 vCPUs, summing to 4.0 min.", "Our DFT code, r²SCAN+rVV10 single point with band energies (9 atoms, 432 k-points, bands at 160 k-points, spin-polarised): 53 s on 16 vCPUs (AMD EPYC).", "Our DFT code, r²SCAN+rVV10 single point with density of states (9 atoms, 72 k-points, 576-point k-mesh for the density of states, spin-polarised): 15 s on 16 vCPUs (AMD EPYC).", "Our DFT code, r²SCAN+rVV10+SOC single point with density of states (9 atoms, 72 k-points, 576-point k-mesh for the density of states): 91 s on 16 vCPUs (Intel Xeon).", "Together these used 3.1 vCPU-hours."]}}